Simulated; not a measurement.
{"formula": "TaWMoCr", "space_group": "F-43m", "property": "orbital make-up of the electronic states", "method": {"name": "r²SCAN, with Löwdin's projections of the states", "program": "our DFT code", "known_error": "In our tests on 61 crystals, our DFT code and VASP agreed within 0.05 eV on a centre and 1 point on a share nine times in ten, but another choice of orbitals often changes a share by 10 to 60% of itself, and typically moves a centre by 0.1 eV, or by 0.3 for an early metal's d and 0.7 for a metal's p."}, "notes": ["Our DFT code projects the states on free atoms' orbitals, made orthogonal by Löwdin's method, and our own script averages over energy, so counts and shares are approximate.", "A shell's centre is the mean energy of the middle 80% of its filled states, over all its element's atoms, and its marks are the means around their 10% and 90% points. Its count includes its share of the bonds, so a formally empty shell has one too.", "Energies are from the Fermi level, and states are counted down to −17 eV. A shell may have gaps between its marks, so its centre is a mean and needn't be a level. Weight in a distant band can pull a mark far out, and the centre too.", "Densities of states are of both spins, and are converged to about 5%, except beside narrow peaks and in dips. Those at the Fermi level are averaged over about 0.1 eV, so beside a steep edge they take in its tail.", "The rest of the states lies in shells that aren't named, such as most elements' outer s, or in no orbital, as between the atoms. Most metals' empty p shells aren't projected on, so their neighbours' counts and shares take in part of that weight.", "These states are calculated without spin–orbit coupling, which would split Ta 5d and W 5d.", "The remaining notes are on the crystal's structure and ground state.", "r²SCAN puts the magnetic metals Cr, Fe and Co too low in energy beside many of their compounds, so one that has been made can seem unstable, most of all where that element is among its competing phases."], "values": {"filled_shells": {"Ta 5d": {"electrons_per_atom": 3.9, "centre_eV": -2.43, "lower_mark_eV": -4.6, "upper_mark_eV": -0.8}, "W 5d": {"electrons_per_atom": 4.8, "centre_eV": -2.63, "lower_mark_eV": -4.5, "upper_mark_eV": -1.0}, "Mo 4d": {"electrons_per_atom": 5.3, "centre_eV": -2.59, "lower_mark_eV": -4.6, "upper_mark_eV": -0.8}, "Cr 3d": {"electrons_per_atom": 5.2, "centre_eV": -1.66, "lower_mark_eV": -3.8, "upper_mark_eV": -0.5}}, "states_at_the_fermi_level_per_eV_per_atom": 0.54, "mean_states_per_eV_per_atom_in_ranges_from_the_fermi_level": {"−1.5 to 0 eV": 1.2, "−0.3 to 0 eV": 0.54, "0 to 0.3 eV": 0.5, "0 to 1.5 eV": 0.53}, "shares_at_the_fermi_level_percent": {"Cr 3d": 39, "Mo 4d": 21, "W 5d": 13, "Ta 5d": 10, "the rest": 17}, "states_at_the_fermi_level_per_eV_per_atom_of_its_element": {"Ta 5d": 0.21, "W 5d": 0.28, "Mo 4d": 0.46, "Cr 3d": 0.85}}, "structure": {"cell": {"a": 6.239}, "sites": [["Ta", "4a", 0, 0, 0], ["W", "4b", 0.5, 0.5, 0.5], ["Mo", "4c", 0.25, 0.25, 0.25], ["Cr", "4d", 0.75, 0.75, 0.75]], "relaxed_in": "r²SCAN", "starting_structure": "a calculated one from the Alexandria database"}, "ground_state": {"method": "r²SCAN", "program": "our DFT code", "energy_above_hull_meV_per_atom": 133, "magnetic_order": "none"}, "notes_on_the_results": {"notes": ["Within 1.5 eV of the Fermi level the density of states, per eV and atom and averaged over about 0.1 eV, is highest (1.78) at −1.20 eV. It stays above half of that from −2.78 to −0.48 eV, which reaches beyond those 1.5 eV. Within 1.5 eV of the Fermi level it is lowest (0.26) at +0.75 eV."]}, "run_times": {"this_property": ["Our DFT code, r²SCAN single point with density of states (4 atoms, 10×10×10 k-mesh, 18×18×18 k-mesh for the density of states): 30 s on 4 vCPUs (Intel Xeon)."]}}